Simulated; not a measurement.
{"title": "PH₃(g) → PH₂* + H*, at two top atoms that face each other across a trough (bare Ga and bare N) on GaN(10-10)", "sort": "dissociative adsorption", "process": "epitaxy on GaN from the vapour, or its doping, pretreatment or contamination", "equation": "PH₃(g) → PH₂* + H*", "surface": "GaN(10-10): the unreconstructed m-plane. It is clean. The site is two top atoms that face each other across a trough (Ga and N), which are bare. In the equation, * marks a group on the surface.", "molecules": ["phosphine"], "series": [{"series": "dissociative adsorption, as the reaction changes (crystal: GaN; face: (10-10); cover of the other sites: none; at two top atoms that face each other across a trough (bare Ga and bare N))", "what_changes": "the reaction", "here": "PH₃(g) → PH₂* + H*"}, {"series": "dissociative adsorption, as the site changes (reaction: PH₃(g) → PH₂* + H*; crystal: GaN; face: (10-10); cover of the other sites: none)", "what_changes": "the site", "here": "at two top atoms that face each other across a trough (bare Ga and bare N)"}, {"series": "dissociative adsorption, as the crystal changes (reaction: PH₃(g) → PH₂* + H*; face: (10-10); cover of the other sites: none; site: two top atoms that face each other across a trough)", "what_changes": "the crystal", "here": "GaN, at two top atoms that face each other across a trough (bare Ga and bare N)"}], "method": {"slab": "The slab has 6 atomic layers, and was built at the bulk's r²SCAN+rVV10 lattice constants. Its lowest two layers are held, as is the underside's ending of H. The top's reconstruction and cover were chosen, and weren't tested against others. For this record DFT relaxed all but the 48 held atoms of the slab's 112 (Ga₄₈N₄₈H₁₆), in a periodic cell of 12.71 by 10.35 Å at 90° (1.32 nm²) that is 25 Å high.", "dft": "Plane-wave PAW DFT in our DFT code, with a cutoff of 510 eV (around which the plane waves fade out), a 2×2 mesh of k-points shifted from Γ by 0.5 and 0.5 of a step, Gaussian smearing of 0.02 eV and a dipole correction. Each gas is one molecule in a box, at the same cutoff. Structures were converged on r²SCAN+rVV10's own forces, to 0.03 eV/Å unless a doubt says otherwise, by our optimiser, in which a learned potential only chooses the next point. Each energy is then a single point with a search for lower electronic states, magnetic ones included. The values in HSE06-D3(BJ), rev-vdW-DF2, RPBE and ωB97M-V are such single points on r²SCAN+rVV10's structures, and not those methods' own minima or saddles. RPBE has no dispersion term, so can put a state that dispersion binds, as it does a large adsorbed molecule, far too high.", "search": "Paths were searched with the potential PET-MAD (PET-MAD-S 1.6, learned from r²SCAN without spin), with D3(BJ) added. From 2 choices of reacting atoms it relaxed 97 poses with the bonds half made, tried to climb from 4 of them to saddles, and drove the bonds from 10 other starts, and found 11 paths, repeats included. The choices were of these sorts: PH₂ goes to the Ga atom and H to the N atom; PH₂ goes to the N atom and H to the Ga atom. 3 of the lowest paths were then tried in DFT. The record gives one that runs downhill from the gas if there is one, and otherwise the lowest, preferring those without side reactions. Each saddle has a negative curvature in DFT, and was followed down on both sides. A lower path, or another reaction altogether, may exist. Any barrier between the gas and the path's start wasn't searched for in DFT.", "zero_point_terms": "They are harmonic, from the vibrations of 12 atoms at and around the reacting bonds, with all the others held. Each is for r²SCAN+rVV10's own states, and needn't suit a method whose value is between others.", "warnings": "The optimiser's points go through the program's interface for dynamics, which can warn of a trajectory's energy whenever the search jumps to an unrelated structure. A real change of electronic state at a given structure shows against its single point, and is then listed as a doubt."}, "known_errors": ["This sort of step missed our check against measurements. Against 3 measured activation energies of hydrides' and HCl's sticking on Si(001) and Ge(001), with zero-point terms added and the lowest of our mechanisms for each, r²SCAN+rVV10 was off by 0.33 eV on average (98% of their mean size), and too low in each. On the same structures the error was 0.26 eV (77%) in HSE06-D3(BJ), 0.21 eV (62%) in rev-vdW-DF2, 0.19 eV (57%) in RPBE. An apparent activation energy of sticking is only a rough measure of the saddle's energy from the gas.", "In 94 random steps of this kind, a second search with two to four times the tries found a path more than 0.1 eV lower, or one with no barrier, in 6, where barriers averaged 1.0 eV. Six slower ones hadn't ended, and neither search can find a mechanism that wasn't among its routes.", "On our structures, mostly of non-metals, VASP's single points repeated 133 of r²SCAN+rVV10's barriers to 0.008 eV on average (1% of their mean size), and 159 reaction energies to 0.012 eV (1%). A finer k-mesh moved such values by under 0.01 eV on average (under 1%), and by 0.17 eV at most.", "Energies are electronic ones, extrapolated to no smearing, with no zero-point, thermal or entropy terms and no spin–orbit coupling. They hold for this slab and coverage, and the slab's size wasn't varied for this case."], "reacting_bonds": {"site_and_mechanism": "PH₂ goes to the Ga atom and H to the N atom", "bonds_to_form": ["P113–Ga2", "H114–N14"], "bonds_to_break": ["P113–H114"]}, "outcome": "One saddle was found on the path.", "values": [{"quantity": "barrier", "definition": "The energy of the saddle less that of the adsorbed complex. The path itself starts 0.14 eV above the latter, and no barrier between those two was calculated.", "eV": {"r²SCAN+rVV10": 0.25, "HSE06-D3(BJ)": 0.24, "rev-vdW-DF2": 0.25, "RPBE": 0.26, "ωB97M-V": 0.38}, "agreement": "The slab's 4 methods with dispersion span 0.14 eV, or 56% of r²SCAN+rVV10's value.", "zero_point_term_to_add_eV": {"r²SCAN+rVV10": -0.09}}, {"quantity": "saddle's energy from the gas", "definition": "The energy of the saddle less that of the reactants apart. It's negative where the saddle lies below the gas's level.", "eV": {"r²SCAN+rVV10": -0.79, "HSE06-D3(BJ)": -0.89, "rev-vdW-DF2": -0.67, "RPBE": -0.16, "ωB97M-V": -0.61}, "agreement": "The slab's 4 methods with dispersion agree on the sign, and span 0.28 eV, or 35% of r²SCAN+rVV10's value. RPBE, without dispersion, has the same sign as r²SCAN+rVV10.", "zero_point_term_to_add_eV": {"r²SCAN+rVV10": 0.01}}, {"quantity": "reverse barrier", "definition": "The energy of the saddle less that of the path's end.", "eV": {"r²SCAN+rVV10": 1.09, "HSE06-D3(BJ)": 1.16, "rev-vdW-DF2": 1.04, "RPBE": 1.12, "ωB97M-V": 1.28}, "agreement": "The slab's 4 methods with dispersion span 0.24 eV, or 22% of r²SCAN+rVV10's value.", "zero_point_term_to_add_eV": {"r²SCAN+rVV10": -0.12}}, {"quantity": "adsorption energy", "definition": "The energy of the adsorbed complex less that of the reactants apart. It's negative where the gas binds, before it reacts. Only places near the reacting sites were searched.", "eV": {"r²SCAN+rVV10": -1.04, "HSE06-D3(BJ)": -1.13, "rev-vdW-DF2": -0.92, "RPBE": -0.42, "ωB97M-V": -0.99}, "agreement": "The slab's 4 methods with dispersion agree on the sign, and span 0.21 eV, or 20% of r²SCAN+rVV10's value. RPBE, without dispersion, has the same sign as r²SCAN+rVV10.", "zero_point_term_to_add_eV": {"r²SCAN+rVV10": 0.09}}, {"quantity": "reaction energy", "definition": "The energy of the path's end less that of the reactants apart. It's negative where the step releases energy. The product is the minimum in which this path ends, and may not be the lowest.", "eV": {"r²SCAN+rVV10": -1.88, "HSE06-D3(BJ)": -2.05, "rev-vdW-DF2": -1.71, "RPBE": -1.28, "ωB97M-V": -1.89}, "agreement": "The slab's 4 methods with dispersion agree on the sign, and span 0.34 eV, or 18% of r²SCAN+rVV10's value. RPBE, without dispersion, has the same sign as r²SCAN+rVV10.", "zero_point_term_to_add_eV": {"r²SCAN+rVV10": 0.13}}], "rate_constants": {"about": "log₁₀ of rates in s⁻¹ over one saddle at one site, by harmonic transition-state theory. Each takes its method's energies, and r²SCAN+rVV10's quantum vibrations of the atoms that the zero-point terms cover, with those under 50 cm⁻¹ raised to that. The spread is that of the methods with dispersion. It isn't the whole error, since tunnelling, other paths, anharmonic motion and the other atoms' entropy are left out. None is given where a barrier is too low for the theory, or from a molecule that the method binds by under 3kT. They haven't been checked against measurements, and aren't rates of growth or etching.", "tables": [{"of": "From the adsorbed complex over the saddle. The molecule can desorb instead, so this doesn't rank gases by how readily they react.", "rates": [{"celsius": 700, "log10_per_second": {"r²SCAN+rVV10": 11.9, "HSE06-D3(BJ)": 12.0, "rev-vdW-DF2": 12.0, "RPBE": 11.9, "ωB97M-V": 11.3}, "spread_in_decades": 0.7}, {"celsius": 900, "log10_per_second": {"r²SCAN+rVV10": 12.1, "HSE06-D3(BJ)": 12.2, "rev-vdW-DF2": 12.1, "RPBE": 12.1, "ωB97M-V": 11.6}, "spread_in_decades": 0.6}, {"celsius": 1100, "log10_per_second": {"r²SCAN+rVV10": 12.2, "HSE06-D3(BJ)": 12.3, "rev-vdW-DF2": 12.3, "RPBE": null, "ωB97M-V": 11.8}, "spread_in_decades": 0.5}]}, {"of": "Backwards from the path's end over the saddle.", "rates": [{"celsius": 700, "log10_per_second": {"r²SCAN+rVV10": 7.6, "HSE06-D3(BJ)": 7.2, "rev-vdW-DF2": 7.8, "RPBE": 7.4, "ωB97M-V": 6.6}, "spread_in_decades": 1.2}, {"celsius": 900, "log10_per_second": {"r²SCAN+rVV10": 8.5, "HSE06-D3(BJ)": 8.1, "rev-vdW-DF2": 8.7, "RPBE": 8.3, "ωB97M-V": 7.6}, "spread_in_decades": 1.1}, {"celsius": 1100, "log10_per_second": {"r²SCAN+rVV10": 9.1, "HSE06-D3(BJ)": 8.8, "rev-vdW-DF2": 9.3, "RPBE": 9.0, "ωB97M-V": 8.4}, "spread_in_decades": 0.9}]}]}, "states": {"about": "All of these are r²SCAN+rVV10's, unless a key names another method. An atom's number is its place in the cell, and a bonded neighbour is any atom within about 1.3 times the sum of the covalent radii, which at a saddle can be a mere contact. Energies count from the surface before the step, with any arriving gas far away. An imaginary wavenumber is from DFT's curvature along a direction that the optimiser's model gave, so its size is a lower limit. Stiff vibrations are the harmonic ones above 1300 cm⁻¹, of the atoms around the reacting bonds alone. A slab's gap and edges are those of the whole thin slab at its k-points, surface states and underside included, so they aren't the material's own. Those points omit Γ, so they can overstate even the slab's gap, and serve only to compare states. Where a molecule has no bound empty level, its LUMO is a state of its box. The dipole is the whole cell's, and is positive where its positive end is on top.", "in_order": [{"state": "the surface before the step", "is": "a minimum", "bonded_neighbours_Å": {"Ga2": "N6 1.81, N22 1.90, N23 1.90", "N14": "Ga10 1.81, Ga18 1.88, Ga19 1.88"}, "bader_charges_e": {"Ga2": 1.55, "N14": -1.59}, "gap_eV": {"r²SCAN+rVV10": 2.66, "HSE06-D3(BJ)": 3.49}, "band_edges_from_the_vacuum_eV": {"r²SCAN+rVV10": {"highest_filled": -5.93, "lowest_empty": -3.26}, "HSE06-D3(BJ)": {"highest_filled": -6.32, "lowest_empty": -2.84}}, "dipole_e_Å": 0.14}, {"state": "the arriving gas", "is": "a molecule of PH₃", "lengths_Å": {"P113–H114": 1.42}, "stiff_vibrations_per_cm": [2395, 2403, 2405], "bonded_neighbours_Å": {"P113": "H114 1.42, H115 1.42, H116 1.42", "H114": "P113 1.42"}, "bader_charges_e": {"P113": 1.52, "H114": -0.51}, "homo_lumo_gap_eV": {"r²SCAN+rVV10": 6.77, "HSE06-D3(BJ)": 6.92}}, {"state": "the adsorbed complex", "is": "a minimum off the path, the lowest that was found with the gas whole, which may lie at another site", "energy_eV": -1.04, "lengths_Å": {"P113–H114": 1.4, "P113–Ga1": 2.49, "P113–N13": 2.91}, "stiff_vibrations_per_cm": [2409, 2477, 2498], "bonded_neighbours_Å": {"Ga1": "N5 1.84, N21 1.95, N22 1.95, P113 2.49", "N13": "Ga9 1.82, Ga17 1.90, Ga18 1.91", "P113": "H116 1.40, H114 1.40, H115 1.42, Ga1 2.49", "H114": "P113 1.40"}, "bader_charges_e": {"Ga1": 1.56, "N13": -1.59, "P113": 1.64, "H114": -0.48, "sum over the atoms from the gas": 0.16}, "gap_eV": {"r²SCAN+rVV10": 2.5, "HSE06-D3(BJ)": 3.34}, "dipole_e_Å": 0.62, "other_bonds_since_the_reactants": "Ga1–P113 formed"}, {"state": "the path's start", "is": "a minimum", "energy_eV": -0.91, "lengths_Å": {"P113–Ga2": 2.49, "H114–N14": 2.78, "P113–H114": 1.4}}, {"state": "the saddle", "is": "a saddle", "energy_eV": -0.79, "lengths_Å": {"P113–Ga2": 2.42, "H114–N14": 1.69, "P113–H114": 1.5}, "angles_deg": {"H114–P113–Ga2": 96, "P113–H114–N14": 143}, "imaginary_wavenumber_per_cm": 407, "stiff_vibrations_per_cm": [1675, 2460, 2484], "bonded_neighbours_Å": {"Ga2": "N6 1.84, N22 1.97, N23 1.97, P113 2.42", "N14": "Ga10 1.82, Ga18 1.92, Ga19 1.92", "P113": "H116 1.41, H115 1.41, H114 1.50, Ga2 2.42", "H114": "P113 1.50"}, "bader_charges_e": {"Ga2": 1.54, "N14": -1.57, "P113": 1.08, "H114": 0.05, "sum over the atoms from the gas": 0.14}, "gap_eV": {"r²SCAN+rVV10": 2.45, "HSE06-D3(BJ)": 3.29}, "dipole_e_Å": 0.56}, {"state": "the path's end", "is": "a minimum", "energy_eV": -1.88, "lengths_Å": {"P113–Ga2": 2.35, "H114–N14": 1.03, "P113–H114": 2.51}, "stiff_vibrations_per_cm": [2378, 2389, 3345], "bonded_neighbours_Å": {"Ga2": "N6 1.88, N23 2.02, N22 2.02, P113 2.35", "N14": "H114 1.03, Ga10 1.88, Ga18 1.98, Ga19 1.98", "P113": "H115 1.42, H116 1.42, Ga2 2.35", "H114": "N14 1.03"}, "bader_charges_e": {"Ga2": 1.44, "N14": -1.5, "P113": 0.63, "H114": 0.41, "sum over the atoms from the gas": 0.05}, "gap_eV": {"r²SCAN+rVV10": 2.05, "HSE06-D3(BJ)": 2.85}, "dipole_e_Å": 0.08}]}, "structures": {"about": "Positions in Å of the reacting groups and the atoms that hold them, with the vacuum along +z. The slab is periodic in its plane, so two bonded atoms may be printed a cell apart. The minima and saddles are r²SCAN+rVV10's.", "the path's start": "Ga2 4.76 2.68 13.81; N6 4.77 4.52 13.91; Ga10 4.77 -2.46 13.62; N14 4.77 -0.66 13.90; Ga18 3.18 -0.04 13.07; Ga19 6.35 -0.04 13.07; N22 3.18 1.91 12.99; N23 6.35 1.91 13.00; P113 4.75 1.81 16.14; H114 4.71 0.44 16.45; H115 3.70 2.31 16.93; H116 5.84 2.24 16.92", "the saddle": "Ga2 4.77 2.71 13.90; N6 4.77 4.55 13.90; Ga10 4.77 -2.50 13.61; N14 4.77 -0.70 13.90; Ga18 3.17 -0.03 13.06; Ga19 6.36 -0.03 13.06; N22 3.20 1.92 13.01; N23 6.33 1.91 13.01; P113 4.78 1.49 15.99; H114 4.77 0.12 15.37; H115 3.70 1.65 16.88; H116 5.88 1.64 16.84", "the path's end": "Ga2 4.77 2.68 14.05; N6 4.77 4.55 13.87; Ga10 4.77 -2.59 13.61; N14 4.77 -0.73 13.87; Ga18 3.13 0.01 13.04; Ga19 6.40 0.01 13.04; N22 3.20 1.92 13.01; N23 6.33 1.92 13.01; P113 4.76 1.69 16.19; H114 4.77 -0.43 14.85; H115 3.73 2.54 16.67; H116 5.80 2.54 16.67"}, "run_times": ["relaxations with the learned potential PET-MAD and D3(BJ) (112 atoms): 22 s on 8 vCPUs (Intel Xeon).", "search for the step's paths with the learned potential PET-MAD and D3(BJ) (116 atoms): 2,478 s on 16 vCPUs (Intel Xeon).", "r²SCAN+rVV10 relaxation in our DFT code, with the learned potential PET-MAD choosing the steps, 3 runs (112 to 116 atoms): 55 to 129 s each on 16 vCPUs (AMD EPYC).", "r²SCAN+rVV10 single point in our DFT code, with a search for lower electronic states, 6 runs (112 to 116 atoms): 89 to 581 s each on 16 vCPUs (AMD EPYC, Intel Xeon).", "r²SCAN+rVV10 relaxation of a molecule in our DFT code, with the learned potential PET-MAD choosing the steps, 2 runs (4 atoms): 12 to 22 s each on 8 vCPUs (AMD EPYC).", "r²SCAN+rVV10 single point of a molecule in our DFT code, with a search for lower electronic states (4 atoms): 16 s on 8 vCPUs (AMD EPYC).", "r²SCAN+rVV10 search for saddles and their ends in our DFT code, with the learned potential PET-MAD choosing the steps (116 atoms): 692 s on 16 vCPUs (AMD EPYC).", "rev-vdW-DF2 single point of a molecule in our DFT code, with a search for lower electronic states (4 atoms): 9 s on 8 vCPUs (AMD EPYC).", "RPBE single point of a molecule in our DFT code, with a search for lower electronic states (4 atoms): 6 s on 8 vCPUs (AMD EPYC).", "HSE06-D3(BJ) single point of a molecule in our DFT code, with a search for lower electronic states (4 atoms): 10 s on 8 vCPUs (AMD EPYC).", "ωB97M-V single point of a molecule in our DFT code, with a search for lower electronic states (4 atoms): 29 s on 8 vCPUs (AMD EPYC).", "rev-vdW-DF2 single point in our DFT code, with a search for lower electronic states (112 atoms): 70 s on 16 vCPUs (AMD EPYC).", "RPBE single point in our DFT code, with a search for lower electronic states (112 atoms): 53 s on 16 vCPUs (AMD EPYC).", "HSE06-D3(BJ) single point in our DFT code, with a search for lower electronic states (112 atoms): 26 s on one H200.", "ωB97M-V single point in our DFT code, with a search for lower electronic states (112 atoms): 59 s on one H200.", "rev-vdW-DF2 single points on 3 structures in our DFT code, with a search for lower electronic states (116 atoms): 326 s on 16 vCPUs (AMD EPYC).", "RPBE single points on 3 structures in our DFT code, with a search for lower electronic states (116 atoms): 459 s on 16 vCPUs (Intel Xeon).", "HSE06-D3(BJ) single points on 3 structures in our DFT code, with a search for lower electronic states (116 atoms): 3,156 s on 16 vCPUs (AMD EPYC).", "ωB97M-V single points on 3 structures in our DFT code, with a search for lower electronic states (116 atoms): 7,335 s on 16 vCPUs (AMD EPYC).", "r²SCAN+rVV10 force constants by finite differences in our DFT code, 4 runs (112 to 116 atoms): 834 to 1,242 s each on 16 vCPUs (AMD EPYC).", "r²SCAN+rVV10 force constants by finite differences in our DFT code (4 atoms): 36 s on 8 vCPUs (AMD EPYC)."]}